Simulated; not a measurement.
{"formula": "Mg2SnSiN4", "space_group": "I-42m", "property": "orbital make-up of the electronic states", "method": {"name": "r²SCAN, with Löwdin's projections of the states", "program": "our DFT code", "known_error": "In our tests on 61 crystals, our DFT code and VASP agreed within 0.05 eV on a centre and 1 point on a share nine times in ten, but another choice of orbitals often changes a share by 10 to 60% of itself, and typically moves a centre by 0.1 eV, or by 0.3 for an early metal's d and 0.7 for a metal's p."}, "notes": ["Our DFT code projects the states on free atoms' orbitals, made orthogonal by Löwdin's method, and our own script averages over energy, so counts and shares are approximate.", "A shell's centre is the mean energy of the middle 80% of its filled states, over all its element's atoms, and its marks are the means around their 10% and 90% points. Its count includes its share of the bonds, so a formally empty shell has one too.", "What a shell has below the lowest energy that is counted, as in the 2s bands of N, O and F, is left out, so its count can be short.", "Energies are from the valence-band top, and states are counted down to −12 eV, or −17 for Sn 5s. A shell may have gaps between its marks, so its centre is a mean and needn't be a level. Weight in a distant band can pull a mark far out, and the centre too.", "The shares of the highest filled and the lowest empty state are means over any states that are degenerate with them. Those within 0.3 eV can differ, since a flatter band nearby can outweigh that state.", "These states are calculated without spin–orbit coupling, which would split Sn 5p.", "The remaining notes are on the crystal's structure and ground state.", "The gap in r²SCAN is typically 20 to 30% too narrow, by our tests."], "caution": "Some of these results are doubtful; see the notes after them.", "structure": {"cell": {"a": 4.511, "c": 9.482}, "sites": [["Mg", "4d", 0, 0.5, 0.25], ["Sn", "2a", 0, 0, 0], ["Si", "2b", 0, 0, 0.5], ["N", "8i", 0.2196, 0.2196, 0.3866]], "relaxed_in": "r²SCAN", "starting_structure": "a calculated one from the Alexandria database"}, "values": {"filled_shells": {"Sn 5s": {"electrons_per_atom": 1.0, "centre_eV": -8.25, "lower_mark_eV": -15.3, "upper_mark_eV": -4.5}, "Sn 5p": {"electrons_per_atom": 1.3, "centre_eV": -3.68, "lower_mark_eV": -6.0, "upper_mark_eV": -1.8}, "Si 3p": {"electrons_per_atom": 1.1, "centre_eV": -4.11, "lower_mark_eV": -6.2, "upper_mark_eV": -2.5}, "N 2p": {"electrons_per_atom": 4.6, "centre_eV": -2.56, "lower_mark_eV": -5.6, "upper_mark_eV": -0.7}}, "shares_within_0.3_eV_of_the_valence_band_top_percent": {"N 2p": 97, "the rest": 3}, "shares_within_0.3_eV_of_the_conduction_band_bottom_percent": {"Sn 5s": 21, "N 2p": 18, "Sn 5p": 1, "the rest": 60}, "shares_of_the_highest_filled_state_percent": {"N 2p": 98, "the rest": 2}, "shares_of_the_lowest_empty_state_percent": {"Sn 5s": 21, "N 2p": 14, "the rest": 65}}, "ground_state": {"method": "r²SCAN", "program": "our DFT code", "energy_above_hull_meV_per_atom": 74, "magnetic_order": "none"}, "notes_on_the_results": {"notes": ["The rest of the states lies in shells that aren't named, such as most elements' outer s, or in no orbital, as between the atoms. At the conduction-band bottom it is so large that the named shells are a poor description. Most metals' empty p shells aren't projected on, so their neighbours' counts and shares take in part of that weight."]}, "run_times": {"this_property": ["Our DFT code, r²SCAN single point with density of states (8 atoms, 6×6×6 k-mesh, 14×14×14 k-mesh for the density of states): 11 s on 16 vCPUs (AMD EPYC)."]}}